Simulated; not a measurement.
{"formula": "Hf2TiO6", "space_group": "P4_2/mnm", "property": "electronic permittivity and Born charges", "method": {"name": "HSE06 perturbation theory, with the ions held, on the structure from r²SCAN", "program": "dft", "known_error": "In our tests of HSE06 on 19 crystals without moments, the electronic permittivity was typically 2% from the measured one, and at worst 35% too low."}, "notes": ["Those differ slightly, which adds to the error of any difference between the runs, and can by itself fail a check.", "The indices and the reflectance, at normal incidence, hold well below the gap and above the vibrations, and the polarisability is by Clausius and Mossotti's relation. A single permittivity is a mean over directions, and the single index and the reflectance follow from the mean electronic permittivity. The principal indices are listed lowest first, and the birefringence is their spread.", "Tensors have x along a and y in the plane of a and b, and a Born tensor is that of the atom at its site's listed position, with a row for each direction of the field. An element's sites are numbered in the structure's order.", "The structure's stability wasn't tested in HSE06.", "The values leave out spin–orbit coupling.", "The remaining notes are on the crystal's structure and ground state.", "In a wide-gap oxide of Ti, V, Nb, Ta, Mo or W, the gap in r²SCAN is typically 0 to 15% below the measured edge of absorption, by our tests."], "caution": "Some of these results are doubtful; see the notes after them.", "values": {"electronic_permittivity": 4.67, "refractive_index": 2.16, "principal_refractive_indices": [2.12, 2.12, 2.242], "birefringence": 0.122, "reflectance_below_the_gap": 0.135, "electronic_polarisability_Å3_per_formula_unit": 14.0, "electronic_permittivity_tensor": [[4.5, 0, 0], [0, 4.5, 0], [0, 0, 5.03]], "born_charges_e": [{"site": "Hf", "mean": 5.68, "tensor": [[5.4, 0.65, 0], [0.65, 5.4, 0], [0, 0, 6.24]]}, {"site": "Ti", "mean": 5.91, "tensor": [[5.61, 0.71, 0], [0.71, 5.61, 0], [0, 0, 6.52]]}, {"site": "O1", "mean": -2.89, "tensor": [[-2.88, -1.57, 0], [-1.57, -2.88, 0], [0, 0, -2.91]]}, {"site": "O2", "mean": -2.87, "tensor": [[-2.66, -1.32, -0.22], [-1.32, -2.66, -0.22], [-0.2, -0.2, -3.3]]}]}, "structure": {"cell": {"a": 4.756, "c": 9.4}, "sites": [["Hf", "4e", 0, 0, 0.3329], ["Ti", "2a", 0, 0, 0], ["O", "4f", 0.2956, 0.2956, 0], ["O", "8j", 0.3089, 0.3089, 0.3411]], "relaxed_in": "r²SCAN", "starting_structure": "a calculated one from the Alexandria database"}, "ground_state": {"method": "r²SCAN", "program": "dft", "energy_above_hull_meV_per_atom": 50, "magnetic_order": "none"}, "notes_on_the_results": {"notes": ["The field's k-mesh was a little too coarse. So HSE06's response is corrected by two thirds of the change that r²SCAN shows from that mesh to a converged one, since HSE06's electronic permittivity changed by about that share in our tests. Uncorrected, the mean electronic permittivity is 4.65."]}, "run_times": {"this_property": ["HSE06 single point (18 atoms, 18 k-points): 12 s on 16 vCPUs (AMD EPYC).", "HSE06 DFPT permittivity and Born charges with their ground state (18 atoms, 18 k-points): 3.9 min on 16 vCPUs (AMD EPYC).", "r²SCAN DFPT permittivity and Born charges with their ground state (18 atoms, 18 k-points): 75 s on 4 vCPUs (AMD EPYC).", "r²SCAN DFPT permittivity and Born charges with their ground state (18 atoms, 75 k-points, further k-points of its own for the field's response): 22 s on 4 vCPUs (AMD EPYC 9R45).", "Together these used 72 vCPU-minutes."]}}